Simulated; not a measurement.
{"formula": "PdSn2", "space_group": "I4_1/acd", "property": "surface energy and work function", "of": {"face": "(1 1 6)", "termination": "Sn, with 2 Sn at 0.21 Å beneath it as cut"}, "method": {"name": "r²SCAN on a slab", "program": "dft", "known_error": "In our r²SCAN tests, work functions were 0.2 eV too low on average and up to 0.7 (37 faces of 16 crystals), and five elements' mean surface energies within 21% of measurement; compounds' are untested."}, "notes": ["The surface stress is rough: in our test on one face of a metal, it went from 0.8 to 1.9 N/m with the mesh and the thickness.", "The cut breaks 14.0 Pd–Sn (2.83 to 2.85 Å), 11.7 Sn–Sn (3.18 to 3.27 Å) and 2.3 Pd–Pd (2.87 Å) bonds per nm², for the two new faces together.", "The slab is bare and stoichiometric. A learned potential (PET-OMat) chose its cut and starting positions, from which r²SCAN relaxed it. A reconstruction may have been missed, and no other thickness was tried.", "The values leave out spin–orbit coupling.", "The remaining notes are on the crystal's structure and ground state.", "A real form can lie above another if it is made at high pressure or temperature. DFT can also misrank two forms, as r²SCAN puts rutile above anatase, and hcp Co above bcc."], "structure": {"origin_choice": 2, "cell": {"a": 6.531, "c": 24.566}, "sites": [["Pd", "16d", 0, 0.25, 0.3166], ["Sn", "16e", 0.2508, 0, 0.25], ["Sn", "16f", 0.159, 0.409, 0.125]], "relaxed_in": "r²SCAN", "starting_structure": "a measured one from the Crystallography Open Database", "slab": {"atoms": 96, "thickness_A": 12.3, "surface_cell": {"a": 9.24, "b": 18.52, "gamma": 90.0}}}, "values": {"surface_energy_J_per_m2": 0.64, "work_function_eV": 4.44, "tensile_surface_stress_averaged_over_directions_N_per_m": 1.9, "outer_atoms_move_out_from_slab_middle_A": {"Sn": 0.06}}, "ground_state": {"method": "r²SCAN", "program": "dft", "energy_above_hull_meV_per_atom": 7, "magnetic_order": "none"}, "notes_on_the_results": {"notes": ["The remaining notes are on the crystal's structure and ground state.", "The crystal lies 7 meV per atom above another structure of this formula, one built by analogy with a form of PtSn₂, in space group Fm-3m."]}, "run_times": {"this_property": ["The learned potential PET-OMat, first guess at the structure, which DFT may not use (24 atoms): 9 s on 4 vCPUs (AMD EPYC).", "The learned potential PET-OMat, screening and relaxations of candidate slabs, 4 runs: from 52 s (at most 112 atoms, 1 face) to 5.7 min (at most 112 atoms, 12 faces) on 16 vCPUs (AMD EPYC), summing to 12 min.", "r²SCAN relaxation in a fixed cell, 6 runs (cell with vacuum): from 39 s (24 atoms, 36 k-points, 4 steps) to 5.4 min (96 atoms, 9 k-points, 9 steps) on 16 vCPUs (AMD EPYC), summing to 16 min.", "r²SCAN single point, 10 runs: from 35 s (24 atoms, 81 k-points, cell with vacuum) to 5.2 min (96 atoms, 25 k-points, cell with vacuum) on 16 vCPUs (AMD EPYC), summing to 25 min.", "Together these used 14 vCPU-hours.", "These runs were for 6 cuts of its faces together."]}}